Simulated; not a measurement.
{"formula": "CsLaSnBr6", "space_group": "P312", "property": "effective masses", "method": {"name": "r²SCAN+rVV10 without spin–orbit coupling or phonons, as the bare bands' conductivity masses, averaged over each edge's carriers at 300 K", "program": "The DFT code and BoltzTraP2 26.3.1"}, "notes": ["A carrier's mass is the harmonic mean over directions.", "The distance to the next band is the least at one k-point, among the states within 0.1 eV of the edge.", "A density-of-states mass gives the effective density of states at 300 K, and can lie under the conductivity mass where a band isn't parabolic.", "Spin–orbit coupling on its heavy atoms can change the masses markedly.", "Coordinates of k are in the reciprocal axes of the conventional cell.", "The remaining notes are on the crystal's structure and ground state.", "The gap of a halide in r²SCAN+rVV10 is typically 25 to 35% too narrow, by our tests.", "With spin–orbit coupling a gap in r²SCAN+rVV10 is usually too narrow, so it needn't be nearer the real one than the gap without."], "caution": "Some of these results are doubtful; see the notes after them.", "values": {"electron_mass_mₑ": 29, "electron_masses_by_direction_mₑ": {"in the ab plane": 25, "along c": 44}, "electron_density_of_states_mass_mₑ": 12, "effective_density_of_conduction_states_at_300_K_per_cm3": 1e+21, "conduction_bottom_at": "near k = (0.67, −0.33, 0.27)", "distance_to_the_next_conduction_band_eV": 0.04, "hole_mass_mₑ": 5.1, "hole_masses_by_direction_mₑ": {"in the ab plane": 4.3, "along c": 7.8}, "hole_density_of_states_mass_mₑ": 5.8, "effective_density_of_valence_states_at_300_K_per_cm3": 3.5e+20, "valence_top_at": "near k = (0.67, −0.33, 0.27)", "distance_to_the_next_valence_band_eV": 1.19}, "structure": {"cell": {"a": 7.765, "c": 7.274}, "sites": [["Cs", "1a", 0, 0, 0], ["La", "1d", "1/3", "2/3", 0.5], ["Sn", "1f", "2/3", "1/3", 0.5], ["Br", "6l", 0.0022, 0.3876, 0.2641]], "relaxed_in": "r²SCAN+rVV10", "starting_structure": "a calculated one from the Alexandria database"}, "ground_state": {"method": "r²SCAN+rVV10", "program": "dft", "energy_above_hull_meV_per_atom": 80, "magnetic_order": "none"}, "notes_on_the_results": {"on_the_method": {"known_error": "We have no test on bands as narrow as its electrons' and holes', whose masses depend strongly on the functional, and whose real carriers often hop as small polarons."}}, "run_times": {"this_property": ["r²SCAN+rVV10 single point with band energies, 2 runs (9 atoms, 36 k-points): 7 s (bands at 2 k-points) and 12 s (bands at 24 k-points) on 4 vCPUs.", "r²SCAN+rVV10 single point with band energies, 3 runs (9 atoms, 36 k-points): from 8 s (bands at 137 k-points) to 25 s (bands at 320 k-points) on 16 vCPUs, summing to 51 s.", "BoltzTraP2, band interpolation and Boltzmann transport (9 atoms, 9 bands, 137 irreducible k-points): 5 s on 4 vCPUs (Intel Xeon).", "Together these used 15 vCPU-minutes."]}}